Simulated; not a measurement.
{"title": "The residual resistivity of PtAl2 (fluorite) with vacancies on sites of Pt, 5.8 for each 100 of all its sites, which is 17% of its Pt sites", "composition, at.%": {"Al": 70.8, "Pt": 29.2}, "the perfect crystal": "PtAl2 (fluorite), Fm-3m (225)", "series": ["The residual resistivity of PtAl2 (fluorite) with vacancies on sites of Pt", "The residual resistivity of PtAl2 (fluorite) with defects, about 6 for each 100 of all the crystal's sites", "The residual resistivity of aluminides with vacancies on sites of the other element, about 6 for each 100 of all the crystal's sites"], "method": "The Kubo–Greenwood formula, summed by our own script on the levels and velocities of plane-wave PAW DFT in VASP 6.6.1, in r²SCAN, PBEsol and LDA, all on structures that PBEsol relaxed at 400 eV on 2×2×2 k-points. Each method has one self-consistent run on each cell, on 8 other inequivalent k-points, at 400 eV, with a Gaussian smearing of 0.1 eV and the PBE PAW datasets Al and Pt. The runs have no spin, and no moments were tried. A periodic cell conducts perfectly by itself, so each one's conductivity, as a mean over directions, was summed with an added scattering rate η of 0.1 to 0.5 eV (a Lorentzian's half width), and fitted to 1/(ρ + aη) + cη. The result is the cells' mean ρ, and the extrapolation is our own. The atoms are at rest, so it leaves out phonons, as well as grain boundaries, surfaces, spin–orbit coupling and localisation beyond the cell.", "structures found by": "Three supercells of different shapes each had 138 Al and 69 Pt sites. In each, 12 random Pt atoms were taken out. Each cell was shaken and relaxed on the learned potential PET-MAD, and PBEsol then relaxed its atoms and its cell. The disorder is frozen in, and wasn't annealed. We didn't calculate whether the crystal would hold so much, or would hold it in this form, so a real film may instead have other defects, clusters or a second phase.", "our tests": "We compared about 680 of our results with about 3 defects for each 100 sites, in PBEsol, with the dilute limit by another method and program, which they needn't match exactly. In hosts with ample carriers, about 530 defects with no spin gave a median of 0.99 times that limit, with four fifths between 0.78 and 1.22 times, and all between 0.3 and 2.5. Another 70 weak scatterers, whose limit is under 5 µΩ·cm, gave 0.8 to 2.3 times, and 34 that were run with spin 0.2 to 1.9. In semimetals and other hosts with few carriers, 46 gave 0.1 to 3.3 times. That leaves out the cases that we call unresolved and ten whose guests lay in another place, and no larger amount was compared. The functionals share these errors, so their spread is no bound on them.", "lab check": "This method narrowly passed its lab check on crystals. r²SCAN (or PBEsol, for three with moments) was off by a factor of 1.32 on average, where our limit for passing is 1.35, against the measured residual resistivities of 21 crystals with 2 to 26% of vacancies or solutes. It gave 0.6 to 1.3 times the measured value, but 3.5 times for one nitride whose perfect crystal is unstable. It put in the right order all ten pairs that differ only in amount, and whose measured values differ by over 20%. None had interstitials or exchanged atoms, and none was of NiAl, TiN, Ru, Mo, Rh or Ir.", "doubts": ["Spin–orbit coupling, which these values lack, raised the resistivity of a lone defect of their sort by 20% in our other runs."], "results": {"r²SCAN": {"the residual resistivity, in µΩ·cm": 27.6, "the same from each cell alone, µΩ·cm": [30.1, 25.8, 26.9], "the same from η of 0.2 to 0.6 eV, µΩ·cm": 29.9, "the same for the perfect crystal, which should give zero, µΩ·cm": 0.1, "states at the Fermi level, per eV and atom": 0.38, "the perfect crystal's states there": 0.39}, "PBEsol": {"the residual resistivity, in µΩ·cm": 26.7, "the same from each cell alone, µΩ·cm": [29.0, 25.3, 25.9], "the same from η of 0.2 to 0.6 eV, µΩ·cm": 29.0, "the same for the perfect crystal, which should give zero, µΩ·cm": 0.2, "states at the Fermi level, per eV and atom": 0.4, "the perfect crystal's states there": 0.41}, "LDA": {"the residual resistivity, in µΩ·cm": 26.9, "the same from each cell alone, µΩ·cm": [29.1, 25.5, 26.2], "the same from η of 0.2 to 0.6 eV, µΩ·cm": 29.2, "the same for the perfect crystal, which should give zero, µΩ·cm": 0.2, "states at the Fermi level, per eV and atom": 0.4, "the perfect crystal's states there": 0.41}}, "the methods' range, as % of their mean": 3, "the resistivity over the number of defects for each 100 of all the sites, µΩ·cm": {"r²SCAN": 4.8, "PBEsol": 4.6, "LDA": 4.6}, "each element's rough share of the states at the Fermi level within the atoms' spheres, in r²SCAN, %": {"Al": 34, "Pt": 66}, "the relaxed cells, in PBEsol": {"density, g/cm³": 7.17, "the perfect crystal's density, g/cm³": 8.07, "swelling over the perfect crystal with as many sites, % by volume (unsure by 0.5 points or more)": -2.7, "the largest principal strain of any cell against the perfect crystal, at equal volumes, % (unsure by up to 2 points)": 0.8, "rms move of the atoms from their sites, Å": 0.1, "shortest and typical distance from an atom of the first element to the nearest of the second, Å": {"Pt–Pt": [3.91, 4.06], "Pt–Al": [2.48, 2.52], "Al–Al": [2.64, 2.86]}}, "the first cell": {"vectors, Å": [[5.828, -8.66, 8.691], [-11.763, -8.809, -2.974], [8.756, -8.781, -11.718]], "atoms, Å": [["Al", 1.39, -16.12, -10.25], ["Al", 4.35, -13.18, -7.34], ["Al", 4.34, -13.19, -10.31], ["Al", 7.22, -10.12, -7.32], ["Al", 7.13, -10.14, -10.21], ["Al", -1.63, -16.08, -10.29], ["Al", 1.35, -18.81, -7.44], ["Al", 4.38, -16.03, -4.44], ["Al", 4.31, -16.07, -7.39], ["Al", 7.28, -13.11, -4.45], ["Al", 7.22, -13.16, -7.38], ["Al", -1.62, -18.88, -7.41], ["Al", -1.69, -18.93, -10.29], ["Al", 1.28, -16.15, -7.29], ["Al", 4.31, -18.94, -4.48], ["Al", 7.31, -16.04, -1.54], ["Al", 7.29, -16.05, -4.45], ["Al", 10.2, -13.08, -1.55], ["Al", 10.21, -13.04, -4.45], ["Al", 1.34, -18.88, -4.52], ["Al", 7.22, -18.96, -1.59], ["Al", 4.47, -7.36, -7.31], ["Al", 10.25, -16.03, -1.55], ["Al", 1.41, -21.98, -1.66], ["Al", 1.43, -21.81, -4.58], ["Al", 4.28, -18.98, -1.56], ["Al", -1.55, -13.27, -10.34], ["Al", 1.42, -10.28, -7.31], ["Al", -1.8, -15.91, -7.25], ["Al", 1.46, -13.1, -4.45], ["Al", 1.4, -13.16, -7.4], ["Al", 4.34, -10.24, -4.42], ["Al", 4.34, -10.22, -7.37], ["Al", -4.75, -16.05, -7.34], ["Al", -4.61, -16.01, -10.34], ["Al", -1.46, -13.15, -7.43], ["Al", 1.37, -16.01, -4.42], ["Al", 4.42, -13.08, -1.5], ["Al", 4.32, -13.16, -4.47], ["Al", 7.15, -10.13, -1.54], ["Al", 7.2, -10.16, -4.42], ["Al", -1.41, -16.18, -4.6], ["Al", 1.37, -18.97, -1.59], ["Al", 4.32, -15.99, 1.34], ["Al", 4.28, -16.03, -1.55], ["Al", 7.28, -13.07, 1.34], ["Al", 7.3, -13.11, -1.51], ["Al", -1.55, -18.96, -1.62], ["Al", -1.52, -19.0, -4.52], ["Al", 1.36, -15.97, -1.57], ["Al", 7.24, -16.02, 1.35], ["Al", -7.29, -13.26, -7.39], ["Al", 10.27, -13.12, 1.39], ["Al", -4.43, -10.28, -7.39], ["Al", -4.28, -13.37, -7.17], ["Al", -1.57, -10.3, -4.38], ["Al", -1.56, -10.29, -7.39], ["Al", 1.38, -7.37, -4.37], ["Al", -1.71, -13.31, -4.66], ["Al", 1.42, -10.25, -1.45], ["Al", 1.38, -10.24, -4.43], ["Al", 4.47, -7.3, -1.52], ["Al", 4.37, -7.35, -4.4], ["Al", -4.3, -12.96, -4.24], ["Al", -1.57, -16.06, -1.64], ["Al", 1.36, -12.99, 1.32], ["Al", 1.29, -13.08, -1.56], ["Al", 4.47, -10.21, 1.34], ["Al", 4.49, -10.2, -1.55], ["Al", -4.42, -16.08, -1.59], ["Al", -4.29, -15.86, -4.64], ["Al", -1.68, -13.01, -1.7], ["Al", 1.4, -16.01, 1.32], ["Al", 4.34, -13.09, 4.33], ["Al", 4.38, -13.08, 1.33], ["Al", 7.32, -10.18, 4.34], ["Al", 7.34, -10.19, 1.35], ["Al", -1.53, -16.03, 1.36], ["Al", 1.43, -4.42, -4.37], ["Al", -7.31, -10.28, -4.44], ["Al", -1.53, -19.0, 1.34], ["Al", -4.41, -7.3, -4.43], ["Al", -4.46, -10.22, -4.52], ["Al", -1.52, -7.37, -1.45], ["Al", -1.49, -7.34, -4.41], ["Al", 1.46, -4.42, -1.46], ["Al", -4.52, -13.2, -1.5], ["Al", -1.34, -10.26, 1.31], ["Al", -1.57, -10.3, -1.36], ["Al", 1.51, -7.26, 1.37], ["Al", 1.41, -7.32, -1.5], ["Al", -7.33, -13.12, -1.55], ["Al", -7.41, -13.17, -4.47], ["Al", -4.27, -10.44, -1.75], ["Al", -1.51, -13.08, 1.3], ["Al", 1.46, -10.17, 4.29], ["Al", 1.5, -10.15, 1.37], ["Al", 4.41, -7.23, 4.3], ["Al", 4.4, -7.23, 1.38], ["Al", -4.42, -13.09, 1.37], ["Al", -1.51, -16.0, 4.28], ["Al", -4.42, -4.43, -1.44], ["Al", 1.44, -13.07, 4.28], ["Al", 4.35, -10.12, 7.29], ["Al", 4.36, -10.16, 4.29], ["Al", -4.47, -16.0, 4.29], ["Al", -4.46, -16.04, 1.33], ["Al", -1.52, -13.05, 4.28], ["Al", -10.36, -10.24, -4.4], ["Al", -7.33, -7.34, -1.51], ["Al", -7.41, -10.2, -1.53], ["Al", 4.28, -16.24, -10.22], ["Al", -4.37, -7.45, -1.41], ["Al", 7.21, -13.11, -10.29], ["Al", -1.56, -4.34, -1.44], ["Al", -10.31, -10.23, -1.48], ["Al", -4.23, -10.07, 1.13], ["Al", 7.31, -16.05, -7.39], ["Al", -1.56, -7.35, 1.37], ["Al", 10.21, -13.03, -7.37], ["Al", 1.37, -4.32, 1.44], ["Al", 1.44, -18.95, -10.35], ["Al", -4.44, -13.03, 4.25], ["Al", 7.27, -18.95, -4.47], ["Al", -1.47, -10.17, 4.3], ["Al", 10.23, -15.98, -4.44], ["Al", 1.45, -7.25, 4.29], ["Al", 1.37, -21.83, -7.46], ["Al", -7.4, -13.05, 1.34], ["Al", 4.34, -18.9, -7.52], ["Al", 7.26, -21.89, -4.49], ["Al", 4.48, -10.29, -10.26], ["Al", 10.24, -18.97, -4.48], ["Al", 1.42, -24.68, -4.37], ["Al", 13.13, -15.96, -4.49], ["Al", 4.26, -21.83, -4.56], ["Al", -1.56, -16.06, -13.2], ["Al", 1.41, -13.23, -10.25], ["Pt", -0.12, -17.51, -11.73], ["Pt", 2.92, -14.72, -11.7], ["Pt", -0.09, -20.3, -8.87], ["Pt", 5.77, -14.66, -8.89], ["Pt", 8.62, -11.6, -8.83], ["Pt", 2.82, -20.28, -6.04], ["Pt", 5.79, -17.51, -5.95], ["Pt", 8.76, -14.56, -5.92], ["Pt", 5.75, -20.45, -3.04], ["Pt", 8.81, -17.53, -2.99], ["Pt", 11.72, -14.53, -2.95], ["Pt", -3.18, -17.39, -8.79], ["Pt", -0.11, -14.73, -8.8], ["Pt", 2.94, -11.7, -8.85], ["Pt", 2.83, -14.67, -5.94], ["Pt", 5.8, -11.64, -5.9], ["Pt", -0.05, -20.46, -3.06], ["Pt", 2.82, -17.49, -3.03], ["Pt", 5.83, -14.56, -2.95], ["Pt", 8.69, -11.57, -2.96], ["Pt", 5.77, -17.49, -0.12], ["Pt", 8.8, -14.58, -0.05], ["Pt", -3.06, -11.86, -8.83], ["Pt", -0.12, -11.75, -5.87], ["Pt", 2.92, -8.76, -5.87], ["Pt", -3.03, -17.51, -3.17], ["Pt", -0.17, -14.51, -3.07], ["Pt", 2.92, -11.64, -2.92], ["Pt", -0.09, -17.49, -0.14], ["Pt", 2.83, -14.47, -0.11], ["Pt", 5.81, -14.51, 2.81], ["Pt", 8.78, -11.67, 2.82], ["Pt", -5.83, -11.82, -5.92], ["Pt", -2.96, -8.81, -5.89], ["Pt", -5.84, -14.61, -3.09], ["Pt", -0.13, -8.88, -2.87], ["Pt", 2.94, -5.89, -2.96], ["Pt", -2.95, -14.55, -0.13], ["Pt", 2.99, -8.77, -0.12], ["Pt", -2.99, -17.49, 2.83], ["Pt", -0.05, -14.5, 2.79], ["Pt", 2.93, -11.63, 2.79], ["Pt", 5.87, -8.75, 2.82], ["Pt", 5.78, -11.6, 5.81], ["Pt", -8.86, -11.7, -2.98], ["Pt", -5.82, -8.82, -2.94], ["Pt", -2.97, -5.89, -2.88], ["Pt", -5.83, -11.58, -0.1], ["Pt", -0.09, -5.84, -0.02], ["Pt", -5.92, -14.53, 2.8], ["Pt", -2.95, -11.56, 2.74], ["Pt", -0.02, -8.74, 2.79], ["Pt", 2.92, -5.75, 2.85], ["Pt", -3.01, -14.52, 5.75], ["Pt", 0.0, -11.62, 5.78], ["Pt", 2.92, -8.69, 5.79], ["Pt", 8.68, -8.74, -11.62]]}, "run_times": ["relaxations with the learned potential PET-MAD, and not DFT, 4 runs (195 to 207 atoms): 24 to 65 s each on 4 vCPUs (Intel Xeon).", "PBEsol relaxation, in VASP, 5 runs (195 to 207 atoms): 331 to 3,566 s each on 32 vCPUs (AMD EPYC, Intel Xeon).", "r²SCAN single point with optical matrix elements, in VASP, 6 runs (195 to 207 atoms): 1,455 to 2,049 s each on 32 vCPUs (AMD EPYC, Intel Xeon).", "PBEsol single point with optical matrix elements, in VASP, 6 runs (195 to 207 atoms): 740 to 1,652 s each on 32 vCPUs (AMD EPYC, Intel Xeon).", "LDA single point with optical matrix elements, in VASP, 6 runs (195 to 207 atoms): 719 to 1,551 s each on 32 vCPUs (AMD EPYC)."]}